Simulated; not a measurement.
{"formula": "Cs2TcBr2Cl4", "space_group": "C2/m", "property": "band gap", "method": {"name": "HSE06, without phonons or spin–orbit coupling", "program": "dft", "known_error": "In our one test on a magnet of a 4d or 5d metal HSE06's gap was about 2 eV wider than the measured one, and in 44 magnetic insulators of 3d metals it missed by 0.7 eV on average."}, "notes": ["Whether the gap is direct is judged in the zone of the magnetic cell, which is twice as large as the crystal's primitive cell and folds its bands.", "Excitations within a partly filled d shell can absorb light far below this gap.", "The remaining notes are on the crystal's structure and ground state.", "r²SCAN+rVV10 can choose the wrong magnetic order, or give one to a crystal that really has none."], "caution": "The crystal's structure or ground state is in some doubt; see the notes after the results.", "structure": {"cell": {"a": 12.462, "b": 7.254, "c": 6.028, "beta": 88.87}, "sites": [["Cs", "4i", 0.3394, 0, 0.7384], ["Tc", "2a", 0, 0, 0], ["Br", "4i", 0.1639, 0, 0.2377], ["Cl", "8j", 0.0799, 0.2333, 0.7772]], "relaxed_in": "r²SCAN+rVV10", "starting_structure": "a calculated one from the Alexandria database"}, "values": {"band_gap_eV": 3.13, "gap_type": "indirect, but nearly direct", "least_direct_gap_eV": 3.15}, "ground_state": {"method": "r²SCAN+rVV10", "program": "dft", "energy_above_hull_meV_per_atom": 30, "band_gap_eV": 2.08, "magnetic_order": "antiferromagnetic"}, "notes_on_the_results": {"notes": ["The remaining notes are on the crystal's structure and ground state.", "The crystal's relaxation moved far from the starting structure.", "Started from a learned potential's guess instead, DFT relaxes the crystal into another form, with space group I4/mmm and 30.51 Å³ per atom, which is 29 meV per atom lower, and which the energy above the hull doesn't count."]}, "run_times": {"this_property": ["HSE06 single point with band energies (18 atoms, 18 k-points, bands at 5 k-points, spin-polarised): 90 s on 16 vCPUs (Intel Xeon)."]}}